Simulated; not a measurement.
{"formula": "RhPt3B", "space_group": "Immm", "property": "optical response and colour of a metal", "method": {"name": "r²SCAN", "program": "dft", "known_error": "In our tests on 21 metals, its reflectance near 633 nm missed the measured one by 4 percentage points in the median, but by 19 to 28 in copper, TiN and AuAl₂, and in an earlier test by 38 in VN."}, "notes": ["The spectrum is that of independent particles, without local fields or spin–orbit coupling. The free electrons' damping isn't calculated, but taken as 0.1 eV. The transitions between bands are smeared by 0.1 eV, and their lifetimes, which would smooth peaks and dips, are left out.", "A reflectance is a flat surface's at normal incidence, and the colour is that of its mirror reflection in daylight. They and ε are means over polarisations. The film is free-standing and has that mean ε, and the sunlight is AM1.5G. The sphere is far smaller than the wavelength, and a value for a range is a mean over photon energy.", "The lowest plasmon is taken as the first energy at which ε₁ rises through zero with an ε₂ under 2, or under 5 if that zero is sharp. The strongest peak of energy loss can lie far higher. Over 8 eV ε₁ often grazes zero, so the plasmon can be many eV wide, and another zero could have counted. Its energy hasn't been tested against measurement."], "values": {"unscreened_plasma_energy_of_free_electrons_eV": 5.25, "least_unscreened_plasma_energy_over_polarisations_eV": 4.99, "polarisation_of_plasmon_and_onset": "along a", "lowest_plasmon_eV": 23.87, "interband_onset_eV": null, "reflectance_percent": {"450 nm": 52, "550 nm": 60, "633 nm": 66, "650 nm": 68}, "permittivity_at_633_nm": {"ε1": -11, "ε2": 15}, "interband_ε2": {"0.5 eV": 139, "0.75 eV": 70, "1 eV": 40, "1.25 eV": 28, "1.5 eV": 22, "2 eV": 14, "3 eV": 10, "5 eV": 7.5}, "plasmonic_quality_−ε1/ε2_at_633_nm": 0.73, "colour_CIELAB": {"L*": 82, "a*": 1, "b*": 8, "C*": 8}, "sunlight_absorbed_by_an_opaque_piece_percent": 29, "daylight_through_a_10_nm_film_percent": 29, "width_of_hyperbolic_range_eV": 0.0, "absorption_of_a_small_sphere_in_water_um2_per_um3": {"400 to 700 nm": 20, "700 to 1350 nm": 3.2}, "mean_interband_ε2_from_800_to_2500_nm": 52}, "structure": {"cell": {"a": 5.531, "b": 6.562, "c": 7.566}, "sites": [["Rh", "4e", 0.25, 0, 0], ["Pt", "4f", 0.2495, 0.5, 0], ["Pt", "8l", 0, 0.2508, 0.2698], ["B", "4g", 0, 0.2445, 0]], "relaxed_in": "r²SCAN", "starting_structure": "a calculated one from the Alexandria database"}, "ground_state": {"method": "r²SCAN", "program": "dft", "energy_above_hull_meV_per_atom": 97, "magnetic_order": "none"}, "notes_on_the_results": {"notes": ["The free electrons' plasma energy is 5.25 eV (5.7 along a, 5.0 along b and 5.1 along c). The plasmon is given for light polarised along a, where the crystal conducts best. That polarisation's ε₁ first rises through zero at 4.01 eV, but with an ε₂ of 7.8 that is too damped to count as a plasmon. The lowest zero that is sharp, or has little loss, is the plasmon at 23.87 eV.", "For light polarised along a, the ε₂ of the transitions between bands is already over 1 at 0.3 eV, the lowest energy that is looked at, so no onset is given. A clear window, in which it stays under 1 just above the plasmon, is looked for only where the plasmon lies under 5 eV.", "At 633 nm, depending on the polarisation, it reflects 71% along a, 64% along b and 64% along c, a contrast of 6 points by the unrounded values.", "The absorption of a small sphere of it in water has no strong, clear peak between 0.5 and 5 eV, but rises to 60 μm² per μm³ by 5 eV. The sphere's plasmon needs ε₁ near −3.5 and a small ε₂.", "From 4.01 eV to 6.74 eV, ε₁ is negative for one polarisation and positive for another, and that is the widest of several such stretches. But to count as hyperbolic it has to be larger in size than ε₂ in both, and no such range is 0.05 eV wide. Within that stretch it comes nearest at 5.25 eV, where ε is 1.3 + 6.9i along a, −0.59 + 7.2i along b and −1.3 + 7.0i along c."]}, "run_times": {"this_property": ["r²SCAN single point with independent-particle optics (10 atoms, 500 k-points, 250-point k-mesh for the optics, 161 bands, k·p interpolation between the k-points): 3.5 min on 4 vCPUs (Intel Xeon)."]}}